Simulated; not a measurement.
{"material": "Hf0.5Zr0.5O2 with uncompensated vacancies on 1.56% of the O sites, as a (111) film at -2% biaxial strain", "wanted": "its permittivity, stiffness and piezoelectric constants", "series": ["Hf0.5Zr0.5O2 with n uncompensated anion vacancies, in a cell of 32 formula units, as a (111) film at -2% strain: the number n changes", "Hf0.5Zr0.5O2 with 1 uncompensated anion vacancy, in a cell of 32 formula units, as a (111) film: the strain changes", "Fluorite oxides with 1 uncompensated anion vacancy, in a cell of 32 formula units, as a (111) film at -2% strain: the host changes"], "method": "Plane-wave PAW DFT in our DFT code, at 0 K, in a neutral periodic cell of 32 formula units, Hf16Zr16O63, with a smooth cutoff centred at 570 eV (510 in HSE06). Structures were searched with the learned potential PET-MAD, and relaxed on the forces of r²SCAN+rVV10. The cations are in one fixed quasi-random arrangement. Vacancies and guest anions are on the lowest sites that a search of each stress-free phase found. The search for the tetragonal phase leans against forms in which Hf and Zr lose their eighth bond, so such a form can lie lower. The film is a bulk cell with no surfaces, whose plane is held at this strain from the same composition's stress-free polar phase (positive is tensile). It can stretch and shear out of that plane. The other phases are clamped to that plane, each in the lowest of the orientations that fit it best. One that wasn't found may last in an orientation that fits less well. Values in r²SCAN, PBEsol and LDA are each relaxed again in that functional, on its own lattice. Gaps are between the last filled and the first empty level on four k-points that include Γ, after a search for lower electronic states, and HSE06's are on the r²SCAN+rVV10 structures. Optical permittivities and Born charges are by perturbation theory, on k-points that our DFT code refines. The ions' harmonic response, the stiffness and the Berry phases are by finite differences on the k-point (¼, ¼, ¼).", "definitions": "Permittivities are relative and at fixed strain, stiffnesses are at fixed field, and piezoelectric constants are the proper ones. All are those of one domain, with no part from moving walls, hopping defects or a change of phase. Axes 1, 2 and 3 are x, y and z, which lie along or near each cell's a, b and c. In the polar phase a is the long axis, and c points along the polarisation as counted from the fluorite structure. The tetragonal phase has a cell like the fluorite's, and its fourfold axis is that of its largest shift, which is usually a. d33f is along the normal of the film, with the plane across it clamped. A mean is a third of the trace. Stiffnesses are the slopes of the stress in the strained state, and C13 is that of σ3. The effective polar frequency is that at which one vibration with all the Born charges' strength would give the ions' part of the permittivity. The shifts are means along axis 3, for a field or a strain along it, and linearity is tested only there. Coordinations are Hoppe's effective ones.", "known_errors": ["Mean errors of r²SCAN+rVV10 against measurements at room temperature, with marks that were set beforehand: monoclinic and polar fluorites' static permittivity, 17% on 4 values (mark 25%); bulk yttria-stabilised zirconia's static permittivity, 21% on 4 values (mark 20%) and 44% on 1 change with doping, which misses; doped tetragonal and cubic films' static permittivity, 41% on 6 values (mark 25%), which misses; yttria-stabilised zirconia's optical permittivity, 9% on 1 value (mark 10%).", "For HfO2 and its alloys alone, the sizes were off by these amounts: static permittivity −31 to +145% (8 values).", "For ZrO2 and its alloys alone, the sizes were off by these amounts: static permittivity −11 to +27% (6 values); optical permittivity +9% (1 value).", "Laboratories differ by up to about half on these permittivities. Stiffnesses, piezoelectric constants, strained films and uncompensated vacancies weren't checked against measurements.", "Against denser k-meshes, in one or two doped cells, the semilocal permittivities, stiffnesses and e33 moved by 0.2% at most, and the shears' e by under 2%, but the one k-point splits tetragonal HfO2's two equal principal values by up to 6%.", "In 16 polar cells VASP, along our DFT code's patterns of shifts, differed on average by 2.9% in the ions' part of ε33, 3.7% in e33 and 0.6% in C33.", "In 3 doped hafnias, the standard deviation between two or three quasi-random arrangements was 0 to 2% in the monoclinic phase's mean static permittivity, 1 to 5% in the polar one's, 18 to 39% in the tetragonal one's and 7 to 43% in e33.", "In 5 doped zirconias, the standard deviation between two or three quasi-random arrangements was 0 to 1% in the monoclinic phase's mean static permittivity, 1 to 10% in the polar one's, 2 to 7% in the tetragonal one's and 3 to 32% in e33."], "doubts": ["Some of these results are doubtful; see the notes after them."], "phases": {"polar orthorhombic (Pca2₁)": {"mean_static_permittivity": {"r²SCAN+rVV10": 21.9, "r²SCAN": 22.5, "PBEsol": 23.1, "LDA": 21.8}, "static_permittivity_normal_to_the_film": {"r²SCAN+rVV10": 23.3, "r²SCAN": 24.1, "PBEsol": 24.6, "LDA": 23.1}, "static_permittivity_11_22_33": {"r²SCAN+rVV10": [19.1, 23.1, 23.3], "r²SCAN": [19.6, 23.9, 23.9], "PBEsol": [20.3, 24.9, 24.0], "LDA": [19.3, 23.5, 22.7]}, "mean_optical_permittivity": {"r²SCAN+rVV10": 5.1, "r²SCAN": 5.08, "PBEsol": 5.57, "LDA": 5.58}, "e33_C_per_m2": {"r²SCAN+rVV10": -2.18, "r²SCAN": -1.92, "PBEsol": -2.07, "LDA": -2.36}, "e31_C_per_m2": {"r²SCAN+rVV10": -1.23, "r²SCAN": -1.38, "PBEsol": -1.17, "LDA": -1.0}, "e32_C_per_m2": {"r²SCAN+rVV10": -1.76, "r²SCAN": -1.71, "PBEsol": -1.67, "LDA": -1.67}, "e15_C_per_m2": {"r²SCAN+rVV10": -0.16, "r²SCAN": -0.19, "PBEsol": -0.16, "LDA": -0.12}, "e24_C_per_m2": {"r²SCAN+rVV10": 0.71, "r²SCAN": 0.73, "PBEsol": 0.77, "LDA": 0.77}, "d33f_pm_per_V": {"r²SCAN+rVV10": -3.8, "r²SCAN": -4.06, "PBEsol": -3.63, "LDA": -3.34}, "C11_C22_C33_GPa": {"r²SCAN+rVV10": [434, 409, 369], "r²SCAN": [418, 410, 381], "PBEsol": [417, 393, 356], "LDA": [448, 410, 357]}, "C23_C13_C12_GPa": {"r²SCAN+rVV10": [135, 135, 183], "r²SCAN": [136, 130, 173], "PBEsol": [133, 135, 178], "LDA": [139, 148, 198]}, "C44_C55_C66_GPa": {"r²SCAN+rVV10": [96, 103, 143], "r²SCAN": [93, 97, 137], "PBEsol": [88, 97, 135], "LDA": [93, 106, 145]}, "gap_eV": {"r²SCAN+rVV10": 1.73, "r²SCAN": 1.7, "PBEsol": 1.38, "LDA": 1.35, "HSE06": 2.37}, "lattice_constants_A": {"r²SCAN+rVV10": [5.202, 5.007, 5.021], "r²SCAN": [5.216, 5.02, 5.04], "PBEsol": [5.194, 5.003, 5.016], "LDA": [5.151, 4.965, 4.971]}, "what_explains_them_in_r²SCAN+rVV10": {"angles_deg": [88.4, 88.6, 88.6], "volume_per_cation_site_A3": 32.67, "density_g_per_cm3": 8.456, "by_element": {"Hf": {"coordination": 6.8, "bond_A": 2.118, "bader_charge_e": 2.72, "mean_born_charge_e": 5.29, "shift_against_O_pm_per_MV_per_cm": 0.71, "shift_against_O_pm_per_percent_of_strain": -1.4}, "Zr": {"coordination": 6.6, "bond_A": 2.128, "bader_charge_e": 2.61, "mean_born_charge_e": 5.21, "shift_against_O_pm_per_MV_per_cm": 0.76, "shift_against_O_pm_per_percent_of_strain": -1.49}, "O": {"coordination": 3.4, "bond_A": 2.122, "bader_charge_e": -1.36, "mean_born_charge_e": -2.67}}, "mean_stress_in_the_plane_GPa": -8.5, "anions'_mean_polar_shift_A": 0.308, "vacancies'_and_guest_anions'_sites": [{"what": "anion vacancy", "bonded_sites": ["Zr", "Zr", "Zr", "Zr"]}], "effective_polar_frequency_per_cm": 325, "ions'_part_of_the_permittivity_33": {"linear": 18.3, "between fields of ±1 MV/cm": 18.3}, "with_the_ions_clamped": {"e33_C_per_m2": 0.64, "C33_GPa": 450}, "ions'_part_of_e33_C_per_m2": {"linear": -2.82, "between strains of ±0.5%": -2.83}}}, "tetragonal (P4₂/nmc)": {"orientation": "It has its fourfold axis at about 55° to the film's normal.", "mean_static_permittivity": {"r²SCAN+rVV10": 23.4, "r²SCAN": 23.6, "PBEsol": 24.0, "LDA": 24.1}, "static_permittivity_normal_to_the_film": {"r²SCAN+rVV10": 20.2, "r²SCAN": 19.4, "PBEsol": 19.8, "LDA": 22.3}, "static_permittivity's_principal_values": {"r²SCAN+rVV10": [16.4, 23.4, 30.4], "r²SCAN": [16.3, 22.7, 31.8], "PBEsol": [17.2, 23.0, 31.7], "LDA": [17.3, 25.7, 29.5]}, "mean_optical_permittivity": {"r²SCAN+rVV10": 4.98, "r²SCAN": 4.94, "PBEsol": 5.41, "LDA": 5.46}, "gap_eV": {"r²SCAN+rVV10": 1.6, "r²SCAN": 1.59, "PBEsol": 1.2, "LDA": 1.15, "HSE06": 2.26}, "lattice_constants_A": {"r²SCAN+rVV10": [5.253, 5.104, 5.106], "r²SCAN": [5.285, 5.121, 5.124], "PBEsol": [5.254, 5.109, 5.111], "LDA": [5.176, 5.059, 5.06]}, "share_of_Hf_and_Zr_with_eight_bonds_of_those_that_vacancies_allow": {"r²SCAN+rVV10": 0.0, "r²SCAN": 0.0, "PBEsol": 0.0, "LDA": 0.0}, "what_explains_them_in_r²SCAN+rVV10": {"angles_deg": [86.5, 87.1, 87.0], "volume_per_cation_site_A3": 34.08, "density_g_per_cm3": 8.106, "by_element": {"Hf": {"coordination": 6.3, "bond_A": 2.121, "bader_charge_e": 2.73, "mean_born_charge_e": 5.19, "shift_against_O_pm_per_MV_per_cm": 0.88}, "Zr": {"coordination": 6.1, "bond_A": 2.132, "bader_charge_e": 2.61, "mean_born_charge_e": 5.13, "shift_against_O_pm_per_MV_per_cm": 0.91}, "O": {"coordination": 3.2, "bond_A": 2.129, "bader_charge_e": -1.36, "mean_born_charge_e": -2.62}}, "mean_stress_in_the_plane_GPa": 1.7, "anions'_mean_tetragonal_shift_along_a_b_c_A": [0.33, 0.01, 0.0], "vacancies'_and_guest_anions'_sites": [{"what": "anion vacancy", "bonded_sites": ["Zr", "Zr", "Zr", "Zr"]}], "effective_polar_frequency_per_cm": 298, "ions'_part_of_the_permittivity_33": {"linear": 21.8, "between fields of ±1 MV/cm": 21.8}}}, "monoclinic (P2₁/c)": {"orientation": "It has its long axis (when stress-free) at about 55° to the film's normal, its twofold axis at about 55° to the film's normal and the normal within its acute angle.", "mean_static_permittivity": {"r²SCAN+rVV10": 21.1, "r²SCAN": 21.1, "PBEsol": 21.6, "LDA": 21.2}, "static_permittivity_normal_to_the_film": {"r²SCAN+rVV10": 20.0, "r²SCAN": 20.1, "PBEsol": 20.6, "LDA": 20.3}, "static_permittivity's_principal_values": {"r²SCAN+rVV10": [15.7, 20.6, 27.1], "r²SCAN": [15.6, 20.8, 27.0], "PBEsol": [16.4, 21.0, 27.3], "LDA": [16.3, 20.4, 26.8]}, "mean_optical_permittivity": {"r²SCAN+rVV10": 4.89, "r²SCAN": 4.86, "PBEsol": 5.31, "LDA": 5.34}, "gap_eV": {"r²SCAN+rVV10": 1.74, "r²SCAN": 1.73, "PBEsol": 1.4, "LDA": 1.36, "HSE06": 2.4}, "lattice_constants_A": {"r²SCAN+rVV10": [5.041, 5.157, 5.345], "r²SCAN": [5.053, 5.172, 5.369], "PBEsol": [5.036, 5.155, 5.345], "LDA": [4.995, 5.114, 5.285]}, "what_explains_them_in_r²SCAN+rVV10": {"angles_deg": [83.5, 86.8, 88.7], "volume_per_cation_site_A3": 34.46, "density_g_per_cm3": 8.017, "by_element": {"Hf": {"coordination": 6.4, "bond_A": 2.113, "bader_charge_e": 2.73, "mean_born_charge_e": 5.24, "shift_against_O_pm_per_MV_per_cm": 0.45}, "Zr": {"coordination": 6.1, "bond_A": 2.12, "bader_charge_e": 2.61, "mean_born_charge_e": 5.15, "shift_against_O_pm_per_MV_per_cm": 0.46}, "O": {"coordination": 3.3, "bond_A": 2.12, "bader_charge_e": -1.36, "mean_born_charge_e": -2.64}}, "mean_stress_in_the_plane_GPa": -2.7, "vacancies'_and_guest_anions'_sites": [{"what": "anion vacancy", "bonded_sites": ["Zr", "Zr", "Zr", "Zr"]}], "effective_polar_frequency_per_cm": 321, "ions'_part_of_the_permittivity_33": {"linear": 11.4, "between fields of ±1 MV/cm": 11.4}}}}, "changes": {"from": "Hf0.5Zr0.5O2 with uncompensated vacancies on 1.56% of the O sites, as a (111) film at 0% biaxial strain", "the polar phase's static permittivity normal to the film": {"r²SCAN+rVV10": 0.1, "r²SCAN": 0.2, "PBEsol": 0.2, "LDA": 0.1, "methods_agree_on_the_sign": "too close to tell"}, "the polar phase's e33, in C/m²": {"r²SCAN+rVV10": -0.5, "r²SCAN": -0.41, "PBEsol": -0.47, "LDA": -0.57, "methods_agree_on_the_sign": "yes"}, "the polar phase's d33 with its plane clamped, in pm/V": {"r²SCAN+rVV10": -1.3, "r²SCAN": -1.39, "PBEsol": -1.32, "LDA": -1.28, "methods_agree_on_the_sign": "yes"}, "the tetragonal phase's static permittivity normal to the film, with its fourfold axis at about 55° to the film's normal": {"r²SCAN+rVV10": -45.9, "r²SCAN": -65.2, "PBEsol": -49.3, "LDA": -27.3, "methods_agree_on_the_sign": "yes"}, "the monoclinic phase's static permittivity normal to the film, with its long axis (when stress-free) at about 55° to the film's normal, its twofold axis at about 55° to the film's normal and the normal within its acute angle": {"r²SCAN+rVV10": -1.2, "r²SCAN": -1.4, "PBEsol": -1.1, "LDA": -0.5, "methods_agree_on_the_sign": "yes", "note": "In at least one method the other case's monoclinic cell is far from its pure phase."}}, "r²SCAN+rVV10_structure_of_the_polar_phase": {"cell_A": [[10.403, 0.135, 0.135], [0.114, 10.013, 0.135], [0.114, 0.135, 10.041]], "fractional_positions": {"Hf": "0.9844 0.9925 0.9993; 0.9845 0.9922 0.4996; 0.0174 0.7600 0.2524; 0.9846 0.4931 0.4991; 0.0164 0.2589 0.7521; 0.7335 0.7584 0.4996; 0.7331 0.2603 0.4997; 0.5163 0.7578 0.7504; 0.5165 0.7587 0.2514; 0.4848 0.4924 0.9986; 0.4846 0.4923 0.4994; 0.5157 0.2592 0.7500; 0.2656 0.9897 0.2495; 0.2333 0.7610 0.0013; 0.2341 0.7600 0.4998; 0.2333 0.2595 0.9989", "Zr": "0.0161 0.7574 0.7515; 0.9882 0.4924 0.0033; 0.0149 0.2594 0.2493; 0.7654 0.9891 0.7481; 0.7659 0.9888 0.2511; 0.7340 0.7583 0.0012; 0.7661 0.4893 0.7507; 0.7662 0.4909 0.2479; 0.7319 0.2565 0.9978; 0.4837 0.9916 0.9989; 0.4851 0.9922 0.4999; 0.5163 0.2583 0.2517; 0.2648 0.9894 0.7492; 0.2651 0.4902 0.7493; 0.2658 0.4910 0.2491; 0.2325 0.2593 0.4997", "O": "0.8696 0.8547 0.8763; 0.8817 0.8519 0.6236; 0.8706 0.8531 0.3767; 0.8827 0.8518 0.1249; 0.9349 0.5850 0.8107; 0.8143 0.5857 0.5640; 0.9362 0.5882 0.3157; 0.8147 0.5822 0.0626; 0.8716 0.3530 0.8817; 0.8816 0.3507 0.6237; 0.8683 0.3514 0.3691; 0.9345 0.0868 0.8146; 0.8143 0.0868 0.5634; 0.9363 0.0847 0.3139; 0.8157 0.0879 0.0685; 0.6177 0.8931 0.8735; 0.6321 0.8933 0.6245; 0.6180 0.8937 0.3742; 0.6314 0.8946 0.1249; 0.6855 0.6615 0.8166; 0.5644 0.6606 0.5658; 0.6881 0.6656 0.3157; 0.5645 0.6590 0.0684; 0.6167 0.3944 0.8731; 0.6316 0.3950 0.6243; 0.6181 0.3953 0.3745; 0.6373 0.3923 0.1239; 0.6855 0.1623 0.8136; 0.5640 0.1625 0.5655; 0.6859 0.1611 0.3190; 0.5622 0.1603 0.0653; 0.3694 0.8520 0.8750; 0.3817 0.8507 0.6241; 0.3695 0.8532 0.3750; 0.3806 0.8514 0.1249; 0.4358 0.5858 0.8146; 0.3151 0.5874 0.5648; 0.4365 0.5866 0.3146; 0.3153 0.5877 0.0640; 0.3697 0.3527 0.8753; 0.3822 0.3525 0.6239; 0.3694 0.3549 0.3753; 0.3836 0.3535 0.1230; 0.4350 0.0860 0.8119; 0.3137 0.0859 0.5639; 0.4345 0.0850 0.3123; 0.3117 0.0865 0.0650; 0.1182 0.8953 0.8752; 0.1318 0.8944 0.6240; 0.1192 0.8961 0.3743; 0.1314 0.8989 0.1252; 0.1866 0.6623 0.8194; 0.0653 0.6603 0.5644; 0.1877 0.6643 0.3165; 0.0651 0.6645 0.0689; 0.1191 0.3938 0.8729; 0.1303 0.3954 0.6243; 0.1171 0.3960 0.3735; 0.1335 0.3943 0.1239; 0.1864 0.1628 0.8160; 0.0634 0.1602 0.5674; 0.1869 0.1631 0.3138; 0.0590 0.1664 0.0602"}}, "notes_on_the_results": {"doubts": ["In every method the tetragonal cell has distorted with the cell's own period, and only 0% of the Hf and Zr that could have eight bonds keep them. That can halve its permittivity.", "In every method the monoclinic cell lies 37 to 43% of the way from the pure phase to the tetragonal phase, so its permittivity can be far from an undistorted one's."]}, "run_times": ["one phase's search with PET-MAD, and its r²SCAN+rVV10 relaxations in our DFT code, 3 runs (96 atoms): 60 to 85 s each on 4 vCPUs (AMD EPYC).", "r²SCAN+rVV10 single points in our DFT code with a vacancy on each distinct site, and relaxations with steps from PET-MAD, 3 runs (95 atoms): 2,532 to 3,809 s each on 4 vCPUs (AMD EPYC).", "one phase's r²SCAN+rVV10 relaxations in our DFT code as a clamped film, with starts and steps from PET-MAD, 3 runs (95 atoms): 488 to 1,555 s each on 8 vCPUs (Intel Xeon).", "r²SCAN+rVV10 relaxations and responses to fields and strains, for 3 phases, in our DFT code (95 atoms): 7,268 s on 16 vCPUs (Intel Xeon).", "the phases relaxed again in r²SCAN, in our DFT code, with steps from PET-MAD (95 atoms): 481 s on 8 vCPUs (Intel Xeon).", "r²SCAN relaxations and responses to fields and strains, for 3 phases, in our DFT code (95 atoms): 2,329 s on 16 vCPUs (Intel Xeon).", "the phases relaxed again in PBEsol, in our DFT code, with steps from PET-MAD (95 atoms): 337 s on 8 vCPUs (Intel Xeon).", "PBEsol relaxations and responses to fields and strains, for 3 phases, in our DFT code (95 atoms): 1,553 s on 16 vCPUs (Intel Xeon).", "the phases relaxed again in LDA, in our DFT code, with steps from PET-MAD (95 atoms): 350 s on 8 vCPUs (Intel Xeon).", "LDA relaxations and responses to fields and strains, for 3 phases, in our DFT code (95 atoms): 1,533 s on 16 vCPUs (Intel Xeon).", "HSE06 single points in our DFT code, with a search for lower electronic states (95 atoms): 891 s on 16 vCPUs (AMD EPYC)."]}